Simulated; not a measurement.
{"property": "binding of a point defect to a dislocation", "host": "Si", "host_structure": "diamond-cubic", "dislocation": "90° Shockley partial", "burgers_vector": "1/6⟨112⟩, 2.22 Å long", "line": "⟨110⟩", "glide_plane": "{111}", "form": "glide set, with the single-period reconstruction, which in r²SCAN lies 0.06 eV/Å above the lowest form found", "defect": "interstitial Ar", "series": ["Interstitials at the 90° Shockley partial (single period) in Si, by defect", "Interstitial Ar at the dislocations of Si, by dislocation", "Interstitial Ar at the 90° Shockley partial (single period) in diamond-cubic elements, by host"], "definition": "The defect's energy in the perfect crystal less that at its best place found at the core, each over the same cell without it, so that a positive value means attraction. The defect is defined by the atoms added and removed, and may take any shape. The main value has the Fermi level at the middle of each method's own gap, and on each side the charge that HSE06 makes stable there, among those found. The cores' own bands keep their filling.", "cell": "A periodic cell of 576 atoms, 15.4 Å long along the line, has two straight dislocations of opposite sign, joined by a ribbon of intrinsic stacking fault. Each lies 19 Å from the nearest other, and the cell was strained to cancel its mean stress, except along the line. One dislocation takes the defect.", "method": "Plane-wave PAW DFT in our DFT code, at 0 K, with no vibrations or spin–orbit coupling. Every run has a cutoff of 330 eV (the middle of its fade, and below the program's default for many elements) and Gaussian smearing of 0.01 eV. r²SCAN relaxed the structures, at its own lattice. The values in HSE06 and a dielectric-dependent r²SCAN hybrid (8.5% exact exchange, which is 1/ε∞ in r²SCAN) are single points on those. Each supercell's energy follows our DFT code's search for lower electronic states, magnetic ones included. The reference is a perfect supercell of 576 atoms with the same length along the line. Forces are under 0.02 eV/Å, at the k-point (¼, ¼, ¼). Charged cells have Kumagai and Oba's correction, with r²SCAN's static permittivity (a mean of 11.7), and the two cells are aligned by the potential at the atoms farthest from the cores. A charge counts only where our own test finds its carriers bound to the defect, and not spread through the cell or along a core. A carrier that only a hybrid's own relaxation would trap is missed.", "search": "At the core the learned potential PET-MAD made 96 relaxations, from unlike hollows and other places and from random leaps. At each charge of the main search another learned potential relaxed 76 starts. DFT relaxed 19 structures: the lowest of those, and at other charges its own lowest. The perfect crystal was searched likewise, with 14 in DFT.", "known_errors": "This kind of calculation missed its small check against measurements. In Si, r²SCAN binds neutral O 44% and neutral B 90% more strongly than measured, and neutral Au 53% more weakly, though measurements average over sites. A weaker check of sites, mostly against images of nitride alloys, passed with 9 of 10: in eight cases in GaN, AlN and diamond (four from one experiment) r²SCAN puts the solute on the observed side of the core, as its size alone would, and in GaN it picks the dislocation that gathers more Al, but not the one that gathers more Mg. Binding energies in other hosts, and the charge levels, are unchecked. In 15 repeats, a cell with 1.8 times the atoms changed r²SCAN's binding by 0.025 eV (3%) on average, and by up to 0.08 eV (20%) for a charged dopant in GaAs. In 5, a longer line changed it by 0.016 eV (1%) on average. In 29 random cases, two searches from different seeds, one twice as wide and neither with exchanges of atoms, gave main values within 0.05 eV in 25. For a vacancy and an interstitial in SiC they differed by 0.6 and 0.7 eV (19 and 66%). In 6 cases the energy at some charge differed by over 0.1 eV, so the other charges and the levels are less sure. On 67 bindings in 14 semiconductors, r²SCAN in VASP differed by 0.024 eV (2%) on average, and at most by 0.18 eV (43%), for Cu in InP. That leaves out five in which VASP ended in another spin state, and those in which it gave no value. In 58 tests of r²SCAN, PBEsol and RPBE on small cells, these settings gave forces within 0.5% of those at 600 eV with the default cores.", "doubts": ["Some of these results are doubtful; see the notes after them."], "charge": {"at_the_core": 0, "in_the_perfect_crystal": 0}, "binding_energy_eV": {"r²SCAN": 3.04, "HSE06": 2.94, "dielectric-dependent r²SCAN hybrid": 3.07}, "agreement": "All find attraction. They span 0.13 eV, or 4% of their mean size.", "by_charge": {"+2": {"r²SCAN at the core": "8 Si at 2.63–3.23 Å, 0.0 μB, but not stable while the clean core is neutral, so the core itself may hold these carriers", "r²SCAN in the perfect crystal": "4 Si at 2.40–2.95 Å, 0.0 μB, and metastable, as freeing carriers to a band gains 0.12 eV"}, "+1": {"r²SCAN at the core": "6 Si at 2.60–3.20 Å, 1.0 μB, but not stable while the clean core is neutral, so the core itself may hold these carriers", "r²SCAN in the perfect crystal": "3 Si at 2.34–2.90 Å, 1.0 μB"}, "0": {"r²SCAN at the core": "11 Si at 2.73–3.36 Å, 0.0 μB", "r²SCAN in the perfect crystal": "10 Si at 2.55–2.83 Å, 0.0 μB", "binding_eV": {"r²SCAN": 3.04, "HSE06": 2.94}}, "−1": {"r²SCAN at the core": "7 Si at 2.67–3.30 Å, 1.0 μB, but not stable while the clean core is neutral, so the core itself may hold these carriers", "r²SCAN in the perfect crystal": "5 Si at 2.55–3.11 Å, 1.0 μB"}, "−2": {"r²SCAN at the core": "8 Si at 2.71–3.36 Å, 0.0 μB, but not stable while the clean core is neutral, so the core itself may hold these carriers", "r²SCAN in the perfect crystal": "8 Si at 2.70–3.20 Å, 0.0 μB, and metastable, as freeing carriers to a band gains 0.11 eV"}}, "charge_levels": {"about": "Transitions between the charges that count, in eV above the perfect crystal's valence edge, so with no shallow, hydrogen-like ones. HSE06 has only the charges that r²SCAN makes stable, or nearly so, in or near its gap, at the core or in the crystal. The core's are given only within the window in which the clean core stays neutral, as judged by the clean array's bands and by opening a bond to trap two carriers.", "r²SCAN": {"crystal's_gap": 0.77, "in_the_perfect_crystal": {"+1/0": 0.21, "0/−1": 0.75}, "window": [0.08, 0.59], "at_the_core": "none found", "binding_eV_with_the_Fermi_level_at_the_window's_ends": [2.91, 3.04]}, "HSE06": {"crystal's_gap": 1.15, "in_the_perfect_crystal": {"+2/+1": 0.14, "+1/0": 0.29}, "window": [0.1, 0.98], "at_the_core": "none found", "binding_eV_with_the_Fermi_level_at_the_window's_ends": [2.72, 2.94]}}, "by_place": {"about": "r²SCAN's binding at each unlike place that it relaxed, with the charge 0 there and in the perfect crystal.", "columns": ["x from the core's middle (Å)", "y", "the clean site's volume (% over the crystal's)", "nearest atoms", "binding (eV)"], "rows": [[-0.3, 1.2, 1.8, "11 Si at 2.73–3.36 Å", 3.04], [-0.2, 1.6, 3.9, "10 Si at 2.58–3.18 Å", 2.2], [-0.8, 0.8, 1.2, "6 Si at 2.58–3.22 Å", 2.1], [3.3, 0.0, -0.1, "2 Si at 2.40–2.70 Å", 1.85], [-0.3, 2.4, 4.2, "8 Si at 2.71–3.31 Å", 1.55]]}, "structures_in_r²SCAN": {"about": "Of the main states. Atoms are given in Å from the guest, with z along the line, and at the core y normal to {111}. The crystal's nearest neighbours are 2.36 Å apart. An interstitial's clean site is the six nearest atoms of the clean cell. A Löwdin charge depends on its basis, and suits only a comparison of the two places.", "clean_core": {"period_ang": 3.85, "in_7.70_ang_of_line": {"rings_of_3_4_5_or_7_atoms": {"5": 2, "7": 6}, "atoms_without_their_four_usual_neighbours": {}}, "shortest_and_longest_bonds_ang": {"Si–Si": [2.31, 2.45]}, "least_and_greatest_bond_angle_deg": [97, 134]}, "at_the_core": {"ang_from_the_core's_middle": 1.2, "side": "away from the extra half-plane (stretched)", "clean_site's_Voronoi_volume_percent_over_the_crystal's": 1.8, "electron's_potential_energy_at_the_clean_site_over_the_far_atoms'_eV": -0.15, "nearest_atoms": "11 Si at 2.73–3.36 Å", "host_atoms_that_moved_over_0.3_bonds": 2, "Lowdin_charge_e": 0.23, "moment_added_to_the_cell_muB": 0.0, "atoms": ["Ar 0.00 0.00 0.00", "Si 2.60 -0.82 -0.01", "Si -2.28 -0.83 1.27", "Si -1.60 1.55 1.63", "Si 2.27 1.60 -0.16", "Si -0.60 -0.82 -2.62", "Si -2.07 -1.78 -1.02", "Si 0.88 2.28 1.73", "Si -1.19 1.53 -2.35", "Si 1.64 -1.58 -2.05", "Si 1.50 -1.75 2.03", "Si 1.07 2.35 -2.16", "Si -2.53 2.27 -0.42", "Si -0.86 -1.75 2.90"]}, "in_the_perfect_crystal": {"nearest_atoms": "10 Si at 2.55–2.83 Å", "host_atoms_that_moved_over_0.3_bonds": 0, "Lowdin_charge_e": 0.3, "moment_added_to_the_cell_muB": 0.0, "relaxation_volume_from_the_cell's_pressure_ang3": 25.0, "atoms": ["Ar 0.00 0.00 0.00", "Si -2.40 -0.85 0.00", "Si 0.01 2.55 0.00", "Si 1.21 -0.85 2.07", "Si 1.21 -0.85 -2.07", "Si -2.30 1.63 0.00", "Si 1.16 1.63 1.99", "Si 1.16 1.63 -1.99", "Si -1.15 -1.64 1.99", "Si -1.15 -1.64 -1.99", "Si 2.31 -1.63 0.00"]}}, "notes_on_the_results": {"doubts": ["With the guest taken out again, the dislocation relaxed up to 0.41 eV below the clean cell in r²SCAN. In every method such a fall is taken off the binding of each state whose core has changed in that way, which for the main one is 0.32 eV in r²SCAN, 0.33 eV in HSE06 and 0.33 eV in the dielectric-dependent r²SCAN hybrid. A state that is only about halfway there is unsure by the whole fall, and a level includes any difference between its two charges' falls."]}, "run_times": ["r²SCAN relaxation of the host alone in the dipole's cell, with a search for lower electronic states, in our DFT code (576 atoms): 340 s on 32 vCPUs (AMD EPYC).", "a search of a defect's sites and shapes, with the learned potential PET-MAD, 2 runs (576 atoms): 258 s each on 16 vCPUs (AMD EPYC, Intel Xeon).", "r²SCAN relaxation of the defect in the dipole's cell, with a search for lower electronic states, in our DFT code, 19 runs (577 atoms): 25 to 141 s each on one H100.", "relaxations with a learned potential, and not DFT, 10 runs (577 atoms): 4 to 18 s each on one shared H100.", "r²SCAN relaxation of the host after the guest has left, in the dipole's cell, with a search for lower electronic states, in our DFT code, 8 runs (576 atoms): 25 to 38 s each on one H100.", "HSE06 single point of the defect in the dipole's cell, with a search for lower electronic states, in our DFT code (577 atoms): 46 s on one H100.", "HSE06 single point of the host alone in the dipole's cell, with a search for lower electronic states, in our DFT code (576 atoms): 47 s on one H200.", "HSE06 single point of the host after the guest has left, in the dipole's cell, with a search for lower electronic states, in our DFT code (576 atoms): 51 s on one H100.", "r²SCAN relaxation of carriers that the clean core traps, in the dipole's cell, with a search for lower electronic states, in our DFT code, 2 runs (576 atoms): 328 to 1,663 s each on 32 vCPUs (AMD EPYC).", "dielectric-dependent r²SCAN hybrid single point of the defect in the dipole's cell, with a search for lower electronic states, in our DFT code (577 atoms): 61 s on one H100.", "dielectric-dependent r²SCAN hybrid single point of the host alone in the dipole's cell, with a search for lower electronic states, in our DFT code (576 atoms): 59 s on one H200.", "dielectric-dependent r²SCAN hybrid single point of the host after the guest has left, in the dipole's cell, with a search for lower electronic states, in our DFT code (576 atoms): 61 s on one H100.", "r²SCAN relaxation of the host alone in the perfect supercell, with a search for lower electronic states, in our DFT code (576 atoms): 321 s on 32 vCPUs (AMD EPYC).", "r²SCAN relaxation of the defect in the perfect supercell, with a search for lower electronic states, in our DFT code, 14 runs (577 atoms): 27 to 116 s each on one H100.", "HSE06 single point of the defect in the perfect supercell, with a search for lower electronic states, in our DFT code, 5 runs (577 atoms): 46 to 53 s each on one H100.", "HSE06 single point of the host alone in the perfect supercell, with a search for lower electronic states, in our DFT code (576 atoms): 47 s on one H100.", "dielectric-dependent r²SCAN hybrid single point of the defect in the perfect supercell, with a search for lower electronic states, in our DFT code (577 atoms): 67 s on one H100.", "dielectric-dependent r²SCAN hybrid single point of the host alone in the perfect supercell, with a search for lower electronic states, in our DFT code (576 atoms): 56 s on one H200."]}